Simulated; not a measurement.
{"formula": "ScRh2Bi", "space_group": "Fm-3m", "property": "optical response and colour of a metal", "method": {"name": "r²SCAN", "program": "dft", "known_error": "In our tests on 21 metals, its reflectance near 633 nm missed the measured one by 4 percentage points in the median, but by 19 to 28 in copper, TiN and AuAl₂, and in an earlier test by 38 in VN."}, "notes": ["The spectrum is that of independent particles, without local fields or spin–orbit coupling. The free electrons' damping isn't calculated, but taken as 0.1 eV. The transitions between bands are smeared by 0.1 eV, and their lifetimes, which would smooth peaks and dips, are left out.", "A reflectance is a flat surface's at normal incidence, and the colour is that of its mirror reflection in daylight. They and ε are means over polarisations. The film is free-standing and has that mean ε, and the sunlight is AM1.5G. The sphere is far smaller than the wavelength, and a value for a range is a mean over photon energy. The dip is the lowest clear local minimum from 390 to 750 nm, and its place is only rough.", "These are the figures of the magnetic order that is given, and can change much with that order. The plasma energy and colour can be far off if the moments are false.", "The lowest plasmon is taken as the first energy at which ε₁ rises through zero with an ε₂ under 2, or under 5 if that zero is sharp. The strongest peak of energy loss can lie far higher. Over 8 eV ε₁ often grazes zero, so the plasmon can be many eV wide, and another zero could have counted. Its energy hasn't been tested against measurement."], "caution": "The crystal's structure or ground state is in some doubt; see the notes after the results.", "values": {"unscreened_plasma_energy_of_free_electrons_eV": 4.17, "lowest_plasmon_eV": 13.42, "interband_onset_eV": null, "reflectance_percent": {"450 nm": 51, "550 nm": 44, "633 nm": 45, "650 nm": 46}, "permittivity_at_633_nm": {"ε1": 6.1, "ε2": 16}, "dip_in_reflectance": {"wavelength_nm": 390, "reflectance_percent": 34}, "interband_ε2": {"0.5 eV": 36, "0.75 eV": 13, "1 eV": 11, "1.25 eV": 16, "1.5 eV": 20, "2 eV": 15, "3 eV": 9.6, "5 eV": 11}, "colour_CIELAB": {"L*": 73, "a*": 0, "b*": -5, "C*": 5}, "sunlight_absorbed_by_an_opaque_piece_percent": 50, "daylight_through_a_10_nm_film_percent": 27, "absorption_of_a_small_sphere_in_water_um2_per_um3": {"400 to 700 nm": 14, "700 to 1350 nm": 6.3}, "mean_interband_ε2_from_800_to_2500_nm": 16}, "structure": {"cell": {"a": 6.546}, "sites": [["Sc", "4a", 0, 0, 0], ["Rh", "8c", 0.25, 0.25, 0.25], ["Bi", "4b", 0.5, 0.5, 0.5]], "relaxed_in": "r²SCAN", "starting_structure": "a calculated one from the Alexandria database"}, "ground_state": {"method": "r²SCAN", "program": "dft", "energy_above_hull_meV_per_atom": 115, "magnetic_order": "ferromagnetic", "kind_of_order_is_decided_in_this_method": false}, "notes_on_the_results": {"notes": ["The mean ε₁ first rises through zero at 0.97 eV, but with an ε₂ of 12 that is too damped to count as a plasmon. The lowest zero that is sharp, or has little loss, is the plasmon at 13.42 eV.", "Up to 8 eV, the mean ε₂ of the transitions between bands has local peaks of 20 at 1.5 eV, 20 at 2.5 eV, 20 at 4.3 eV and 10 at 6.4 eV. It is already over 1 at 0.3 eV, the lowest energy that is looked at, so no onset is given. A clear window, in which it stays under 1 just above the plasmon, is looked for only where the plasmon lies under 5 eV.", "Between 0.5 and 5 eV, a small sphere of it in water absorbs with its most prominent peak at 2.99 eV, where its cross-section for each volume is 28 μm² per μm³ and ε is 0.63 + 9.9i. By 5 eV that cross-section has risen further, to 48. The sphere's plasmon needs ε₁ near −3.5 and a small ε₂.", "The remaining notes are on the crystal's structure and ground state.", "The magnetic order is undecided, since the lowest states are too close to rank with confidence. DFT often gives a metal weak moments that the real one lacks, so this one's may not be real."]}, "run_times": {"this_property": ["r²SCAN single point with independent-particle optics (4 atoms, 14×14×14 k-mesh, 68 bands, k·p interpolation between the k-points, spin-polarised): 94 s on 4 vCPUs (Intel Xeon)."]}}